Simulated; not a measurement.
{"formula": "Ce2SbS5Br", "space_group": "P2_1/c", "property": "relaxed structure and formation energy", "method": {"name": "r²SCAN", "program": "dft", "known_error": "On compounds other than oxides and halides in our tests, it missed measured formation enthalpies by 0.06 eV per atom and volumes by 1.6% on average. Its competing phases and elements may have used any of our builds. Put on one zero, their energies agreed within 0.13 meV per atom in nine of ten, but about one magnetic run in fifty ended in another state."}, "notes": ["The values with spin–orbit coupling rest on a further run, with no atom moved and the spins started along c. All the others leave it out.", "The hull is built from a list of measured and predicted phases of these elements, in the same method. Most of those were relaxed by a learned potential and then loosely by DFT, which in a few left the potential's cell as it was.", "A label such as Ce1 counts that element's sites, in the structure's order.", "r²SCAN leaves the 4f electron of trivalent Ce at the Fermi level, which can make an insulator a metal. A partly filled 4f shell has several states in r²SCAN, and a calculation can end in one that is up to 0.1 eV per atom above the lowest.", "Beside the open 4f shell of trivalent Ce, Eu or Yb, the gap in r²SCAN usually opens at the 4f levels, and was 4 to 8 times too narrow in our tests on five oxides.", "r²SCAN can choose the wrong magnetic order, or give one to a crystal that really has none.", "The moment on Ce is the spin alone, without the orbital moment, which opposes the spin and is usually larger."], "caution": "Some of these results are doubtful; see the notes after them.", "values": {"formation_energy_eV_per_atom": -1.558, "energy_above_hull_meV_per_atom": 7, "cohesive_energy_eV_per_atom": 4.51, "band_gap_eV": 0.79, "gap_is_direct": true, "least_direct_gap_eV": 0.79, "density_g_per_cm3": 4.85, "volume_Å3_per_atom": 24.45, "magnetic_order": "ferromagnetic", "kind_of_order_is_decided_in_this_method": false, "net_moment_μB_per_formula_unit": 2.0, "formation_energy_with_spin_orbit_eV_per_atom": -1.553, "band_gap_with_spin_orbit_eV": 0.73, "dimensions_of_bonding": 3, "is_polar": false, "nearest_neighbours_Å": {"S–S": 2.08, "Sb–S": 2.41, "Ce–S": 2.94, "Ce–Br": 3.07}, "neighbours": {"Ce1": "8 S at 2.97 to 3.06 Å and 1 Br at 3.07 Å", "Ce2": "7 S at 2.94 to 3.11 Å and 3 Br (1 at 3.33 and 2 at 3.37 Å)", "Sb": "4 S (3 at 2.41 to 2.48 and 1 at 3.09 Å) [SbS₃ trigonal pyramid; 1 more S at 3.40 Å]", "S1 and S5": "1 S at 2.08 Å and 3 Ce at 2.96 to 3.05 Å", "S2 and S3": "1 Sb at 2.41 to 2.45 Å and 3 Ce at 2.94 to 3.11 Å", "S4": "2 Sb at 2.48 and 3.09 Å and 3 Ce (1 at 2.99, 1 at 3.06 and 1 at 3.10 Å)", "Br": "4 Ce (1 at 3.07, 1 at 3.33 and 2 at 3.37 Å)"}, "shortest_distances_of_other_pairs_Å": {"Ce–Sb": 3.82}, "lowest_mixture_of_other_formulas": [{"formula": "CeSbS2Br2", "space_group": "P2_1/c", "share_of_atoms": 0.333, "formation_energy_eV_per_atom": -1.465, "structure_is_from": "the Materials Project"}, {"formula": "Ce3S5", "space_group": "Pnma", "share_of_atoms": 0.278, "formation_energy_eV_per_atom": -2.314, "structure_is_by_analogy": true}, {"formula": "CeS3", "space_group": "P2_1/m", "share_of_atoms": 0.25, "formation_energy_eV_per_atom": -1.567, "structure_is_by_analogy": true}, {"formula": "Sb2S3", "space_group": "Pnma", "share_of_atoms": 0.139, "formation_energy_eV_per_atom": -0.304, "structure_is_from": "the Materials Project"}], "energy_above_that_mixture_meV_per_atom": 7}, "structure": {"cell": {"a": 5.542, "b": 17.829, "c": 8.906, "beta": 90.05}, "sites": [["Ce", "4e", 0.241, 0.1977, 0.3449], ["Ce", "4e", 0.2512, 0.0301, 0.7777], ["Sb", "4e", 0.2963, 0.6691, 0.4829], ["S", "4e", 0.0636, 0.1734, 0.6565], ["S", "4e", 0.2468, 0.5425, 0.5736], ["S", "4e", 0.2551, 0.6414, 0.2147], ["S", "4e", 0.259, 0.1547, 0.0203], ["S", "4e", 0.438, 0.1736, 0.6554], ["Br", "4e", 0.2481, 0.0279, 0.4038]], "relaxed_in": "r²SCAN", "before_relaxation": {"source": "a calculated one from the Materials Project", "space_group": "Pnma", "cell": {"a": 8.859, "b": 5.487, "c": 17.73}, "sites": [["Ce", "4c", 0.155, 0.25, 0.2003], ["Ce", "4c", 0.2231, 0.25, 0.4703], ["Sb", "4c", 0.0135, 0.25, 0.6712], ["S", "4c", 0.2872, 0.25, 0.6424], ["S", "4c", 0.4252, 0.25, 0.9589], ["S", "4c", 0.4798, 0.25, 0.1552], ["S", "8d", 0.1554, 0.5593, 0.8267], ["Br", "4c", 0.0963, 0.25, 0.0279]]}}, "notes_on_the_results": {"notes": ["DFT reaches this structure both by itself and after a learned potential has taken the relaxation's first steps. No distortion of lower symmetry was looked for, except any that an order of spins or orbitals brings, so the crystal may be unstable against one.", "The crystal's relaxation began in space group Pnma with 36 atoms in the primitive cell, and didn't keep that symmetry.", "Through its 8 S and 1 Br, Ce1 shares faces with 4 Ce, edges with 2 Ce and 2 Sb, and corners with 3 Ce and 2 Sb. Through its 7 S and 3 Br, Ce2 shares faces with 2 Ce, edges with 8 Ce and 3 Sb, and a corner with 1 Ce. Through its 4 S, Sb shares edges with 5 Ce, and corners with 2 Ce and 2 Sb (Sb–S–Sb 169°).", "The formation energy is relative to fcc Ce, rhombohedral Sb, orthorhombic S₈ and solid Br₂.", "Another structure of this formula, one from the Materials Project in space group Pnma, lies 9 meV per atom above the crystal.", "The magnetic order is undecided, since no other order was obtained on this structure.", "The band gap is direct, at a point near k = (0.49, 0, 0.17). Both edges of the gap belong to the majority spin. The valence bands are as high at the zone-boundary point k = (0.5, 0.5, 0), to within 0.01 eV. Here k is in the reciprocal axes of the conventional cell."]}, "run_times": {"relaxation_and_ground_state": ["The learned potential PET-MAD, first guess at the structure, which DFT may not use (36 atoms): 19 s on 4 vCPUs (Intel Xeon).", "r²SCAN single point, 2 runs (spin-polarised): 31 s (36 atoms, 12 k-points) and 72 s (72 atoms, 8 k-points, light settings) on 16 vCPUs (AMD EPYC).", "r²SCAN single point (36 atoms, 12 k-points, light settings): 27 s on 4 vCPUs (AMD EPYC).", "r²SCAN relaxation, with its SCF unconverged, 4 runs (spin-polarised): from 6.3 min (36 atoms, 60 k-points) to 19 min (72 atoms, 12 k-points) on 16 vCPUs (AMD EPYC), summing to 43 min.", "r²SCAN relaxation, 4 runs (spin-polarised): from 35 min (36 atoms, 64 k-points, 6 steps) to 4.0 h (72 atoms, 12 k-points, 11 steps) on 32 vCPUs (AMD EPYC), summing to 7.5 h.", "r²SCAN relaxation, 2 runs (36 atoms, spin-polarised): 9.2 min (12 k-points, 6 steps) and 21 min (60 k-points, 7 steps) on 16 vCPUs (AMD EPYC).", "r²SCAN single point, with its SCF unconverged, 11 runs (spin-polarised): from 2.2 min (36 atoms, 12 k-points, light settings) to 44 min (72 atoms, 32 k-points) on 16 vCPUs (AMD EPYC), summing to 2.4 h.", "r²SCAN single point, 8 runs (spin-polarised): from 17 min (36 atoms, 64 k-points) to 2.7 h (72 atoms, 32 k-points) on 32 vCPUs, summing to 8.0 h.", "r²SCAN single point, 39 runs (spin-polarised): from 90 s (36 atoms, 12 k-points, light settings) to 28 min (36 atoms, 60 k-points) on 16 vCPUs, summing to 6.9 h.", "r²SCAN single point with band energies, with its SCF unconverged, 4 runs (36 atoms, 56 k-points, spin-polarised): from 9.6 min (bands at 24 k-points) to 20 min (bands at 68 k-points) on 16 vCPUs (AMD EPYC), summing to 59 min.", "r²SCAN single point with band energies, 2 runs (36 atoms, 56 k-points, spin-polarised): 18 min (bands at 68 k-points) and 18 min (bands at 24 k-points) on 32 vCPUs (AMD EPYC).", "r²SCAN single point with band energies (36 atoms, 12 k-points, bands at 20 k-points, spin-polarised): 11 min on 16 vCPUs (AMD EPYC).", "r²SCAN+SOC single point with band energies (36 atoms, 12 k-points, bands at 20 k-points): 2.6 h on 16 vCPUs (AMD EPYC).", "Together these used 746 vCPU-hours."]}}